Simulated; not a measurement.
{"formula": "CdS", "space_group": "F-43m", "property": "point defect", "of": {"defect": "In on Cd's site"}, "method": {"name": "HSE06 supercell at one k-point, with the atoms relaxed from where r²SCAN left them after a search in PBEsol, and corrected for its size, with r²SCAN's changes of energy in a larger supercell of 128 atoms", "program": "VASP 6.6.1, with our DFT code for the band gap and the permittivities, and pydefect 0.10.1 for the correction", "known_error": "Twenty donors' levels were 0.13 eV from measured ones on average, but the eight deeper than 0.1 eV were 0.3 off and the worst 1.2; those tests had no larger supercell and no relaxation in the hybrid."}, "notes": ["Charges from +1 to −1 were calculated, in a supercell of 54 atoms whose images lie 12.5 Å apart. There, at one mean-value k-point, away from Γ, VASP relaxed eight defect structures with PBEsol, and then, with r²SCAN, the best at each charge that the defect held. A relaxation stops, often at its first step in the second functional, once it is predicted to gain under 4 meV more in the first or 8 meV in the second, and that gain is counted. One that runs out of steps may have up to 50 meV left. The size correction (after Kumagai and Oba) uses a static permittivity of 9.1.", "A DX centre isn't ruled out, since the search has missed that deep state of charge −1 in other such donors. Only the nearest neighbours are listed, so longer bonds may be left out.", "A shallow level's depth isn't the hybrid's own, since the model takes its mass and permittivity from the study in r²SCAN.", "The remaining notes are on the crystal's structure and ground state.", "The gap in r²SCAN is typically 20 to 30% too narrow, by our tests."], "caution": "Some of these results are doubtful; see the notes after them.", "structure": {"cell": {"a": 5.878}, "sites": [["Cd", "4a", 0, 0, 0], ["S", "4c", 0.25, 0.25, 0.25]], "relaxed_in": "r²SCAN", "starting_structure": "a measured one from the Crystallography Open Database"}, "values": {"host_band_gap_eV": 2.11, "stable_charges": [1, 0], "further_charges_may_be_stable": true, "transition_levels": [{"charges": "+1/0", "above_valence_band_eV": 2.08, "below_conduction_band_eV": 0.03, "kind": "shallow donor"}]}, "measured": ["Measured on CdS (P63mc): defect level below the conduction band 0.03 eV (for In, donor, Cd site).", "Measured on CdS (P63mc): defect level below the conduction band 33.8 meV (for In, donor).", "Measured on CdS (P63mc): defect level below the conduction band 33.8 meV, or 0.0338 eV (for In, donor).", "Measured on CdS (P63mc): defect level below the conduction band 0.03 eV (for In, donor, on Cd site)."], "ground_state": {"method": "r²SCAN", "program": "our DFT code", "energy_above_hull_meV_per_atom": 0, "magnetic_order": "none"}, "notes_on_the_results": {"notes": ["VASP then relaxed the perfect cell and three of the defect's structures in HSE06, on the same lattice. The perfect cell's atoms hardly moved. The valence-band top is the perfect cell's highest level, moved by r²SCAN's step from its k-point to the true top, and the gap of 2.1 eV is HSE06's by our DFT code.", "With r²SCAN, VASP also relaxed the states that are stable or nearly so in a larger supercell, of 128 atoms whose images lie 16.6 Å apart, and corrected them likewise. That changed their energies by 0.00 eV at +1. HSE06 wasn't run in that cell, and its energies at those charges are given the same changes.", "As the Fermi level rises through the gap, the defect's charge goes from +1 to 0. (+1/0) is shallow: no deeper state of its electron was found, and a hydrogen-like model with a calculated band mass of 0.17 free-electron masses binds it by roughly 0.027 eV. No negative state was found to be stable in the gap.", "Counting from the valence-band top, the study from r²SCAN's energies, in the same gap, has (+1/0) shallow, about 0.027 eV from the conduction-band bottom by a hydrogen-like model.", "At a charge of +1, it has 4 S at 2.50 Å, where Cd had 4 S at 2.55 Å.", "The defect's own relaxation in HSE06 gained 0.01 eV at +1, 0.00 eV at 0 and 0.00 eV at −1.", "Another form of this crystal is 3 meV per atom lower, so this one may be unstable to a distortion that this supercell can't hold."]}, "run_times": {"this_property": ["Our DFT code, r²SCAN single point (2 atoms, 6×6×6 k-mesh): 3 s on 4 vCPUs (AMD EPYC).", "Our DFT code, HSE06 single point (2 atoms, 6×6×6 k-mesh): 4 s on 16 vCPUs (AMD EPYC).", "Our DFT code, r²SCAN single point with band energies (2 atoms, 7×7×7 k-mesh, bands at 4 k-points): 4 s on 4 vCPUs (AMD EPYC).", "Our DFT code, r²SCAN DFPT Γ-point phonons, permittivity and Born charges with their ground state (2 atoms, 7×7×7 k-mesh, 9×9×9 k-mesh for the density and further k-points of its own for the field's response): 11 s on 4 vCPUs (AMD EPYC).", "pydefect, finite-size charge corrections, 14 runs: 2 to 3 s each on 4 vCPUs (AMD EPYC), summing to 39 s.", "Its runs, timed or not, include those on the perfect crystal, and the semilocal search for the defect's structures."]}}